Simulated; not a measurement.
{"material": "amorphous Si₆₄Al₂₉B₇ oxynitride with 59% N", "family": "silicate glasses and oxynitrides", "design": {"base": "Si", "second": "B", "second_percent": 7, "third": "Al", "third_percent": 29, "fourth": null, "fourth_percent": 0, "nitrogen": 59}, "nominal_atomic_percent": {"Al": 12.06, "B": 2.91, "N": 34.47, "O": 23.96, "Si": 26.61}, "method": "One cell of this glass, which learned potentials quenched from the melt and DFT then relaxed. One cell's values scatter about the glass's. Springs kept the hot anions from pairing. So fast a quench leaves more disorder than a real glass has, and the composition may really crystallise or unmix. VASP then calculated the cells in r²SCAN+rVV10 at one k-point, without spin. A cell counts as relaxed if no force is over 0.15 eV/Å. A learned potential proposes how the ions follow a strain or a field, and directions in which it slides are pinned. That can leave one cell's modulus a fifth too high. The moduli are Voigt's averages, an upper bound. Neighbours are counted within 1.32 times the cation's usual distance to its three nearest anions, and their means are over the cations. The mean bond length averages each kind of bond's median. The formation energy is from the elements' crystals and molecules, whose runs had their own cutoff and k-meshes, with no correction. The electrons' responses are plain r²SCAN's. The spectrum is of independent electrons on a finer mesh, with the empty bands raised by HSE06's shift. Tauc's line is fitted where α is 30,000 to 200,000 per cm, and no gap is given where it ends well below the cells' lowest transitions. The index is at 633 nm, from ε∞ in a finite field, with that spectrum's dispersion.", "check_against_measurements": {"summary": "Against measurements on dense films and bulk glasses of oxides and oxynitrides, this method's mean error, and its root-mean-square error in a change, were: density 1% low and 5% (45 cases); Young's modulus 18% low and 21% (29 cases); index 1% high and 3% (34 cases); dielectric constant κ 3% low and 37% (76 cases); Tauc gap 13% low and 23% (31 cases, and 1 with no value). Over amorphous materials of all sorts, they were 1% high and 2% for 50 bond lengths, and 1% high and 13% for 53 coordination numbers. No formation energy or thermal conductivity was compared.", "properties": {"density": {"bar": "met", "least_change_taken_as_resolved": "12%"}, "Young's modulus": {"bar": "missed, with an error in a change of 21% (23% among films), against a bar of 11% and 64% for predicting no change", "least_change_taken_as_resolved": "26%"}, "refractive index": {"bar": "missed, with an error in a change of 4.1% among films, against a bar of 3.5% and 19% for predicting no change", "least_change_taken_as_resolved": "7%"}, "dielectric constant κ": {"bar": "missed, with an error in a change of 37% (45% among films), against a bar of 15% and 90% for predicting no change", "least_change_taken_as_resolved": "57%"}, "Tauc gap": {"bar": "missed, with an error in a change of 23%, against a bar of 9% and 39% for predicting no change", "least_change_taken_as_resolved": "26%"}, "mean bond length": {"bar": "missed, with an error in a change of 2.7% among films, against a bar of 2% and 22% for predicting no change", "least_change_taken_as_resolved": "4%"}, "mean coordination number": {"bar": "missed, with an error in a change of 13% (15% among films), against a bar of 10% and 69% for predicting no change", "least_change_taken_as_resolved": "17%"}}}, "atoms_in_the_cell": {"Al": 12, "B": 3, "N": 35, "O": 24, "Si": 27}, "density_g_per_cm3": 2.787, "youngs_modulus_gpa": 154.47, "mean_coordination": 3.929, "mean_bond_length_angstrom": 1.731, "formation_energy_ev_per_atom": -1.773, "static_dielectric_constant": 7.531, "refractive_index": 1.826, "tauc_gap_ev": 5.218, "bulk_modulus_gpa": 112.441, "shear_modulus_gpa": 60.765, "electronic_dielectric_constant": 3.258, "hse06_gap_between_levels_at_gamma_ev": 4.678, "failures": [], "structure_from_the_learned_potential": {"cubic_cell_side_angstrom": 10.596, "positions_angstrom": {"Al": [[10.263, 9.065, 3.377], [1.187, 0.001, 1.34], [8.589, 4.58, 4.785], [3.342, 8.717, 5.54], [2.622, 5.479, 1.693], [6.853, 6.063, 7.515], [9.098, 3.682, 7.585], [6.33, 9.621, 0.992], [6.987, 0.281, 7.14], [7.874, 8.763, 8.681], [3.707, 3.921, 9.728], [9.282, 5.021, 9.848]], "B": [[9.214, 6.412, 6.962], [2.375, 8.884, 9.987], [9.426, 0.785, 7.381]], "N": [[0.452, 2.175, 3.986], [2.577, 5.838, 8.01], [7.658, 8.862, 10.484], [3.553, 6.645, 2.74], [1.618, 9.061, 6.202], [5.188, 3.721, 8.742], [4.315, 8.028, 6.896], [2.087, 10.218, 10.278], [1.781, 4.949, 3.58], [5.198, 5.429, 6.687], [0.917, 3.369, 1.609], [0.315, 7.528, 4.189], [10.153, 0.869, 1.093], [10.078, 8.577, 1.567], [1.717, 1.176, 7.815], [6.022, 2.501, 3.327], [2.285, 1.071, 5.373], [0.144, 6.502, 6.762], [9.914, 4.804, 3.531], [2.484, 1.178, 2.205], [2.758, 2.42, 10.229], [8.607, 5.117, 6.556], [8.551, 2.463, 2.117], [10.242, 0.619, 6.192], [6.117, 9.609, 8.274], [8.296, 7.287, 7.61], [8.436, 2.667, 5.024], [1.544, 7.717, 10.183], [9.253, 0.152, 3.768], [9.455, 6.63, 0.013], [6.661, 1.533, 8.481], [6.855, 0.401, 5.28], [7.309, 10.391, 2.349], [2.722, 6.685, 5.468], [3.145, 5.411, 10.57]], "O": [[9.484, 3.479, 10.508], [5.738, 7.667, 3.869], [3.704, 9.119, 3.924], [7.798, 4.238, 8.855], [7.445, 5.777, 4.273], [3.612, 8.209, 9.414], [7.693, 7.221, 2.072], [8.087, 8.509, 4.289], [4.326, 4.572, 4.28], [1.121, 10.099, 3.212], [6.633, 2.812, 0.3], [6.138, 4.512, 2.026], [4.058, 0.569, 8.624], [9.27, 2.005, 7.91], [3.615, 3.683, 1.956], [5.528, 0.302, 0.156], [5.885, 6.982, 8.787], [1.182, 3.745, 6.593], [8.619, 10.29, 7.77], [0.936, 6.316, 1.74], [3.561, 3.132, 6.771], [6.02, 2.899, 6.078], [4.978, 8.67, 1.543], [10.476, 4.637, 8.529]], "Si": [[0.409, 6.08, 3.349], [8.559, 7.874, 0.862], [4.984, 3.845, 2.998], [2.463, 2.577, 1.32], [1.049, 7.511, 5.728], [1.274, 0.106, 6.465], [4.462, 8.077, 2.917], [5.577, 0.432, 9.19], [3.181, 5.75, 4.111], [0.599, 3.694, 3.283], [6.784, 2.114, 4.865], [2.175, 2.368, 6.604], [5.055, 8.284, 8.349], [1.012, 5.185, 7.445], [7.245, 7.193, 3.624], [9.699, 1.504, 4.8], [7.625, 10.089, 4.02], [8.763, 0.722, 2.137], [0.258, 7.365, 0.646], [9.998, 2.586, 1.094], [6.974, 3.051, 1.882], [6.632, 3.024, 9.293], [5.02, 3.771, 7.02], [2.719, 6.626, 9.555], [3.815, 6.398, 6.813], [1.741, 0.992, 3.72], [2.624, 0.96, 9.289]]}}, "structure_relaxed_by_dft": {"cubic_cell_side_angstrom": 10.582, "positions_angstrom": {"Al": [[10.249, 9.052, 3.369], [1.184, 10.579, 1.34], [8.567, 4.566, 4.781], [3.341, 8.712, 5.541], [2.608, 5.469, 1.694], [6.854, 6.058, 7.487], [9.092, 3.695, 7.6], [6.308, 9.622, 0.986], [6.986, 0.28, 7.134], [7.883, 8.768, 8.67], [3.717, 3.905, 9.731], [9.252, 5.024, 9.841]], "B": [[9.204, 6.413, 6.951], [2.376, 8.87, 9.977], [9.429, 0.793, 7.375]], "N": [[0.46, 2.164, 3.978], [2.573, 5.841, 7.989], [7.628, 8.852, 10.472], [3.539, 6.649, 2.735], [1.622, 9.045, 6.216], [5.178, 3.711, 8.724], [4.326, 8.028, 6.881], [2.088, 10.201, 10.277], [1.779, 4.942, 3.564], [5.199, 5.424, 6.663], [0.922, 3.356, 1.601], [0.31, 7.521, 4.187], [10.141, 0.863, 1.088], [10.058, 8.567, 1.562], [1.713, 1.172, 7.813], [6.01, 2.495, 3.324], [2.288, 1.068, 5.37], [0.146, 6.494, 6.756], [9.896, 4.789, 3.536], [2.497, 1.171, 2.203], [2.77, 2.405, 10.217], [8.587, 5.11, 6.552], [8.542, 2.46, 2.109], [10.233, 0.615, 6.181], [6.123, 9.592, 8.265], [8.289, 7.293, 7.594], [8.419, 2.654, 5.002], [1.548, 7.701, 10.17], [9.245, 0.144, 3.761], [9.436, 6.635, 10.581], [6.663, 1.525, 8.479], [6.847, 0.389, 5.275], [7.301, 10.373, 2.344], [2.712, 6.688, 5.459], [3.138, 5.395, 10.56]], "O": [[9.471, 3.484, 10.495], [5.727, 7.67, 3.858], [3.695, 9.122, 3.924], [7.782, 4.239, 8.854], [7.418, 5.763, 4.279], [3.622, 8.189, 9.401], [7.685, 7.201, 2.074], [8.082, 8.488, 4.286], [4.316, 4.57, 4.271], [1.119, 10.082, 3.204], [6.616, 2.81, 0.303], [6.135, 4.514, 2.031], [4.05, 0.551, 8.596], [9.264, 2.019, 7.885], [3.611, 3.673, 1.955], [5.497, 0.313, 0.151], [5.869, 6.942, 8.773], [1.165, 3.737, 6.588], [8.62, 10.279, 7.77], [0.923, 6.31, 1.739], [3.543, 3.146, 6.759], [6.005, 2.889, 6.07], [4.962, 8.66, 1.53], [10.458, 4.653, 8.529]], "Si": [[0.399, 6.07, 3.354], [8.536, 7.869, 0.857], [4.974, 3.837, 2.992], [2.462, 2.565, 1.314], [1.048, 7.505, 5.726], [1.277, 0.103, 6.459], [4.446, 8.075, 2.91], [5.569, 0.429, 9.169], [3.174, 5.75, 4.103], [0.595, 3.68, 3.275], [6.771, 2.101, 4.861], [2.168, 2.364, 6.602], [5.066, 8.262, 8.337], [1.016, 5.181, 7.438], [7.231, 7.179, 3.624], [9.688, 1.502, 4.792], [7.619, 10.069, 4.013], [8.752, 0.718, 2.129], [0.253, 7.357, 0.641], [9.986, 2.577, 1.083], [6.962, 3.04, 1.883], [6.618, 3.02, 9.279], [5.01, 3.773, 7.007], [2.729, 6.612, 9.538], [3.822, 6.399, 6.798], [1.757, 0.981, 3.712], [2.623, 0.95, 9.28]]}}, "run_times": ["melt and quench on the learned potential PET-MAD-S 1.6 (with VASP's single points, to correct its pressure), 6 runs (96 to 101 atoms): 6,507 to 10,074 s each on 4 vCPUs (AMD EPYC).", "r²SCAN+rVV10 relaxation in VASP, 6 runs (96 to 101 atoms): 271 to 456 s each on 16 vCPUs (AMD EPYC, Intel Xeon).", "r²SCAN response to a field in VASP, 4 runs (96 to 101 atoms): 451 to 1,270 s each on 16 vCPUs (AMD EPYC, Intel Xeon).", "r²SCAN+rVV10 force constants in VASP, 4 runs (96 to 101 atoms): 659 to 1,013 s each on 16 vCPUs (AMD EPYC).", "r²SCAN+rVV10 elastic constants in VASP, 6 runs (96 to 101 atoms): 576 to 1,180 s each on 16 vCPUs (AMD EPYC, Intel Xeon).", "HSE06 levels in VASP, 4 runs (96 to 101 atoms): 107 to 253 s each on 16 vCPUs (AMD EPYC, Intel Xeon).", "r²SCAN optical spectrum in VASP, 4 runs (96 to 101 atoms): 440 to 899 s each on 16 vCPUs (AMD EPYC, Intel Xeon)."]}